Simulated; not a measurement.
{"formula": "TaPd3Au4", "space_group": "C2/m", "property": "orbital make-up of the electronic states", "method": {"name": "r²SCAN, with Löwdin's projections of the states", "program": "our DFT code", "known_error": "In our tests on 61 crystals, our DFT code and VASP agreed within 0.05 eV on a centre and 1 point on a share nine times in ten, but another choice of orbitals often changes a share by 10 to 60% of itself, and typically moves a centre by 0.1 eV, or by 0.3 for an early metal's d and 0.7 for a metal's p."}, "notes": ["Our DFT code projects the states on free atoms' orbitals, made orthogonal by Löwdin's method, and our own script averages over energy, so counts and shares are approximate.", "A shell's centre is the mean energy of the middle 80% of its filled states, over all its element's atoms, and its marks are the means around their 10% and 90% points. Its count includes its share of the bonds, so a formally empty shell has one too.", "Energies are from the Fermi level, and states are counted down to −12 eV, or −17 for Ta 5d. A shell may have gaps between its marks, so its centre is a mean and needn't be a level. Weight in a distant band can pull a mark far out, and the centre too.", "Densities of states are of both spins, and are converged to about 5%, except beside narrow peaks and in dips. Those at the Fermi level are averaged over about 0.1 eV, so beside a steep edge they take in its tail.", "The rest of the states lies in shells that aren't named, such as most elements' outer s, or in no orbital, as between the atoms. Most metals' empty p shells aren't projected on, so their neighbours' counts and shares take in part of that weight.", "These states are calculated without spin–orbit coupling, which would split Au 5d and Ta 5d."], "structure": {"cell": {"a": 5.63, "b": 11.383, "c": 4.913, "beta": 123.94}, "sites": [["Ta", "2a", 0, 0, 0], ["Pd", "2b", 0, 0.5, 0], ["Pd", "4h", 0, 0.119, 0.5], ["Au", "4g", 0, 0.2461, 0], ["Au", "4h", 0, 0.3769, 0.5]], "relaxed_in": "r²SCAN", "starting_structure": "a calculated one from the Alexandria database"}, "values": {"filled_shells": {"Ta 5d": {"electrons_per_atom": 3.8, "centre_eV": -3.32, "lower_mark_eV": -6.5, "upper_mark_eV": -0.4}, "Pd 4d": {"electrons_per_atom": 9.3, "centre_eV": -2.97, "lower_mark_eV": -5.4, "upper_mark_eV": -1.3}, "Au 5d": {"electrons_per_atom": 9.6, "centre_eV": -4.82, "lower_mark_eV": -6.6, "upper_mark_eV": -2.4}}, "states_at_the_fermi_level_per_eV_per_atom": 0.47, "mean_states_per_eV_per_atom_in_ranges_from_the_fermi_level": {"−1.5 to 0 eV": 0.62, "−0.3 to 0 eV": 0.45, "0 to 0.3 eV": 0.55, "0 to 1.5 eV": 0.53}, "shares_at_the_fermi_level_percent": {"Ta 5d": 38, "Pd 4d": 22, "Au 5d": 12, "the rest": 28}, "states_at_the_fermi_level_per_eV_per_atom_of_its_element": {"Ta 5d": 1.44, "Pd 4d": 0.27, "Au 5d": 0.12}}, "ground_state": {"method": "r²SCAN", "program": "our DFT code", "energy_above_hull_meV_per_atom": 76, "magnetic_order": "none"}, "notes_on_the_results": {"notes": ["Within 1.5 eV of the Fermi level the density of states, per eV and atom and averaged over about 0.1 eV, is highest (1.19) at the lower end of that range. Within 1.5 eV of the Fermi level it is lowest (0.42) at −0.30 eV."]}, "run_times": {"this_property": ["Our DFT code, r²SCAN single point with density of states (8 atoms, 8×8×8 k-mesh, 16×16×16 k-mesh for the density of states): 34 s on 16 vCPUs (AMD EPYC)."]}}